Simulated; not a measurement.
{"formula": "TlPbI3", "space_group": "Cmcm", "property": "relaxed structure and ground state", "method": {"name": "r²SCAN", "program": "VASP 6.6.1", "in_general": "The crystal is relaxed with density functional theory in VASP, a plane-wave PAW code, using r²SCAN, a meta-GGA functional, with spin. DFT starts from a learned potential's guess (PET-MAD or PET-OMat) where that lies near the starting structure, and from the starting structure too where the guess goes far. A few collinear magnetic orders are tried wherever a moment survives, and the relaxation keeps the starting symmetry unless such an order lowers it. All this is at 0 K, for perfectly ordered crystals, without zero-point energy, spin–orbit coupling, a Hubbard U or long-range dispersion forces. VASP gives the energies, forces and stresses, and our own optimiser moves the atoms and the cell, with the stress corrected for the finite cutoff.", "caveats": ["Spin–orbit coupling, which is left out, may narrow this gap. In our tests on 186 insulators with lead, pooled over methods from PBE and r²SCAN to hybrids and G₀W₀, it took 0.3 eV off the gap in the median, and up to 1.4."]}, "values": {"volume_Å3_per_atom": 42.24, "density_g_per_cm3": 6.23, "formation_energy_eV_per_atom": -0.767, "cohesive_energy_eV_per_atom": 2.49, "band_gap_eV": 2.52, "least_direct_gap_eV": 2.52, "magnetic_order": "none"}, "structure": {"cell": {"a": 4.662, "b": 15.213, "c": 11.913}, "sites": [["Tl", "4c", 0, 0.2496, 0.25], ["Pb", "4a", 0, 0, 0], ["I", "4c", 0, 0.9193, 0.25], ["I", "8f", 0, 0.3582, 0.5578]], "relaxed_in": "r²SCAN", "starting_structure": "a measured one from the Crystallography Open Database", "before_relaxation": {"space_group": "Cmcm", "cell": {"a": 4.625, "b": 14.885, "c": 11.857}, "sites": [["Tl", "4c", 0, 0.2489, 0.25], ["Pb", "4a", 0, 0, 0], ["I", "4c", 0, 0.9224, 0.25], ["I", "8f", 0, 0.3564, 0.5565]]}}, "measured": ["Measured at an unlisted temperature: a = 4.625 Å, b = 14.885 Å and c = 11.857 Å (Zeitschrift für Naturforschung B 32, 975, 1977; COD 7221381). The relaxed volume is 3.5% larger. In the measured cell, the relaxed fractional coordinates put every atom within 0.05 Å of its measured place."], "notes_on_the_results": {"notes": ["Relaxed TlPbI₃: space group Cmcm, 10 atoms in the primitive cell, 42.24 Å³ per atom, 6.23 g/cm³", "Neighbours: Tl has 8 I (2 at 3.48, 4 at 3.66 and 2 at 4.02 Å). Pb has 6 I (2 at 3.22 and 4 at 3.25 Å) [PbI₆ octahedron, angles 87 to 93°]. I1 has 2 Pb at 3.22 Å and 2 Tl at 3.48 Å. I2 has 2 Pb at 3.25 Å (92° apart) and 3 Tl (2 at 3.66 and 1 at 4.02 Å).", "Formation energy: −0.767 eV per atom, from hcp Tl (space group P6_3/mmc), fcc Pb (space group Fm-3m) and solid I₂ (space group Cmce).", "Magnetism: no moments survive from a start with parallel spins.", "Band gap (r²SCAN): 2.52 eV, direct, at the zone-boundary point k = (0, 1, 0). Spin–orbit coupling, which is left out, may narrow this gap. In our tests on 186 insulators with lead, pooled over methods from PBE and r²SCAN to hybrids and G₀W₀, it took 0.3 eV off the gap in the median, and up to 1.4. Here k is in the reciprocal axes of the conventional cell."]}, "run_times": {"this_calculation": ["VASP, r²SCAN single point (10 atoms, 12 k-points, spin-polarised, light settings): 3.2 min on 4 vCPUs (Intel Xeon).", "The learned potential PET-OMat, finite-difference Hessian to precondition DFT's relaxation, 2 runs (10 atoms): 9 to 10 s each on 4 vCPUs (Intel Xeon).", "VASP, r²SCAN relaxation (10 atoms, 12 k-points, 4 steps): 7.1 min on 4 vCPUs (Intel Xeon).", "VASP, r²SCAN relaxation (10 atoms, 81 k-points, 3 steps): 4.0 min on 16 vCPUs (AMD EPYC).", "VASP, r²SCAN single point with band energies (10 atoms, 24 k-points, bands at 55 k-points): 3.9 min on 16 vCPUs (Intel Xeon).", "Together these used 2.8 vCPU-hours."]}}